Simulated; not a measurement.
{"title": "A matched pair for the selective deposition of Ru: Ru(tmm)(CO)₃, with BuPO₃H₂ as the inhibitor, on TiN(100) and on SiO₂", "precursor": "Ru(tmm)(CO)₃ [tricarbonyl(trimethylenemethane)ruthenium]", "inhibitor": "BuPO₃H₂ [butylphosphonic acid]", "co-reactant": "H₂ [hydrogen]", "series": ["Selective deposition: Ru(tmm)(CO)₃ [tricarbonyl(trimethylenemethane)ruthenium], after BuPO₃H₂ [butylphosphonic acid], on two surfaces. The first is each member in turn, and the second is amorphous SiO₂ with 4.1 OH per nm²", "Selective deposition: each precursor, after BuPO₃H₂ [butylphosphonic acid], on two surfaces. The first is bare TiN(100), and the second is amorphous SiO₂ with 4.1 OH per nm²", "Selective deposition: Ru(tmm)(CO)₃ [tricarbonyl(trimethylenemethane)ruthenium], after each inhibitor, on two surfaces. The first is bare TiN(100), and the second is amorphous SiO₂ with 4.1 OH per nm²"], "method": "Plane-wave PAW DFT, on periodic slabs. Learned potentials quenched any glass and proposed the poses and paths, and r²SCAN+rVV10 refined the lowest, so it gives the structures, bond lengths and charges. The other functionals' energies are single points on those structures, with hybrids only where the slab has a gap. A lower pose or path may exist, and only a few sorts of first reaction were searched. On a layer those were up to three sorts at what is left of the surface, and one attack on the inhibitor.", "known_errors": "Such calculations failed our test of whether they predict a measured selectivity. A kinetic rule, which we fixed beforehand, turned their energies into a call of growth on one surface, on the other, or with no selectivity. It was right for 22 of 50 published cases (44%), where always saying “no selectivity” is right for 25. Of the 25 selective cases it got 6 and had 3 backwards, and it called 9 of the other 25 selective. Where all the functionals agreed it was right for 19 of 38. On 24 further cases it got 11, as does that same guess. This tests the slabs, the energies and that rule together, and says nothing of any one energy's accuracy. The simpler comparisons of rates that are given here weren't tested themselves, and neither they nor the methods' agreement should be read as a forecast of whether or where a film grows. Each surface is one small, ideal patch, which is taken to stay as it is. A rate is that of the most reactive site that was found, however scarce, so a face with few such sites can seem as reactive as one with many. Steps, grain boundaries, dirt, later reactions, the precursor's decomposition in the gas and the growth of nuclei are left out, so a ratio of first steps' rates isn't a film's selectivity. This method's transition states missed our check against measurements: r²SCAN+rVV10 put 18 of 19, mostly of small molecules on silicon and metals, lower against the gas than experiments do, and was off by 0.38 eV on average (76% of their mean size, or 3.7 decades in a rate at 250 °C), and rev-vdW-DF2 by 0.30 eV (59%). A second check judged r²SCAN+rVV10's mean errors by pass marks that we fixed beforehand. Its measurements are mostly of small molecules, and its desorptions mostly of weakly bound ones, near 200 K. The 55 free-energy barriers to desorption from metals were 22% off, mostly too high, which passes, but is no better than guessing one value for all (rev-vdW-DF2 was 30% off, mostly too low, and misses). Without Au and Ag r²SCAN+rVV10's error is 32%, which would miss. The 31 on bare oxides and graphite were 18% off, which passes (rev-vdW-DF2 was 29% off, and misses). The 20 prefactors of desorption were 1.5 decades off, mostly too high, which only just passes, but is no better than guessing one value for all. The 16 free-energy barriers to a first reaction on metals were 26% off, mostly too low, which misses (rev-vdW-DF2 was 26% off, mostly too low, and misses). The 14 free-energy barriers to a layer's decomposition on metals were 51% off, mostly too high, which misses, and is no better than guessing one value for all (rev-vdW-DF2 was 50% off, and misses). The worst was four times too high, in a perfect layer that left its fragments no free site, and 3 more layers gave no value. The 10 chances that a precursor reacts at a collision were 4.2 decades off, too high in 8, which misses, and is no better than guessing one value for all (rev-vdW-DF2 was 4.0 decades off, too high in 8, and misses). About half of those references are our estimates from the dose that saturates a face, whereas the calculation is for its best site. The 12 chances that H₂ or CH₄ reacts at a collision with a metal were 1.6 decades off, too high in 12, which passes (rev-vdW-DF2 was 1.0 decades off, too high in 10, and passes). The 43 full layers' densities were 27% off, which misses. On metals the outcome was right for 42 of 43 molecules that react on heating, and 18 of 27 that leave whole, which misses. Another 5 of its slowest cases hadn't ended. No rate was checked for a precursor of Mo, Ru or Hf, on a native oxide, or for any precursor on a layer. The SiO₂ slab isn't in its lowest form. The values here count from the slab as it was prepared, unless they say otherwise.", "definitions": "Energies are electronic ones, in eV, with no zero-point term. A binding energy, a top and a reaction energy count from the surface and the molecule apart, and are negative where they lie lower. A reaction's top is its highest saddle, or what stands in for one, and its products may lie higher still. Its barrier is that top above the whole molecule's bound state, as it's given. No barrier was searched between that state and the gas or a path's start, so the desorption barrier is taken as the binding's size. A reaction's values are those of the site where its path was followed, and its product may lie lower at another. A table of the fastest reaction's rates takes each method's own fastest at each temperature. But on a layer each reaction's way in from the gas was followed too, and gives the top where it's the harder step. A layer's loss counts from the intact layer, with any co-reactant apart. It's that of one of the better-held molecules, so a weaker one may go sooner, and the last ones later. A method that has no value for it is given r²SCAN+rVV10's in the fates. Those and the uptakes are a freshly dosed layer's, before any co-reactant. A star marks what is bound to the surface, and ·H a molecule or ligand that has taken up a hydrogen.", "rates": {"about": "Rates are by transition-state theory, from each named method's energies on r²SCAN+rVV10's structures, with a value for each temperature. The spread is the range of the methods' logarithms. rev-vdW-DF2 and optB88-vdW are close kin, so their agreement shows little. Gases are ideal, with their translation, rigid rotation, symmetry number and spin. Calculated vibrations are r²SCAN+rVV10's harmonic ones, of the whole molecule and of the surface's light atoms that it engages. A small imaginary one counts as real, and any under 50 cm⁻¹ is raised to that. Estimated vibrations come from a rule of ours, which turns a gas's rigid motions into soft vibrations and is fitted to calculated ones, so their prefactors are only typical ones. On 919 calculated states, most of them outside that fit, it misses the free energy's thermal part by 12% on average (about 13-fold in a rate at 280 °C), and by far more with bulky ligands, so it's shifted to match a like calculated state where there is one. For a bulky precursor that is bonded or reacting on an insulator's layer, that shift instead comes from fits of ours to how tightly its structure is held, made on about 4,000 calculated states. With each face left out in turn, they miss those states' thermal part by 5% on average (about threefold in a rate at 250 °C). They're less sure in the most crowded states, and at a top that is no saddle. On a conductor's layer the same fits are used, and are less sure, since they were made on insulators. They're corrected there by half of their mean miss on the clean face, for that precursor or else for others. Every site is taken to cover 0.2 nm², to match the calculated one, to ignore its neighbours and to trap each molecule that strikes it while it's empty. Desorption follows from that by detailed balance. “At once” marks a constant over kT/h, about 10¹³ s⁻¹, where this theory fails and no spread is given. A reaction's rate is how fast an unreacted site is converted for good, if that were its only reaction. A product can fall back until its by-product leaves, or until a further step uses it up, which is assumed to take a second. Only the time that a site spends unreacted is counted, so a rate can exceed that step's. A reaction with no barrier, whose product lies below the bound molecule, is taken straight from the gas, with no wait as that molecule, so its rate is an upper limit. A layer's group that leaves as a molecule counts as lost only once it's in the gas. An H atom that splits off an arriving molecule on a metal is assumed not to return. The rate includes the wait for a molecule, so it can't exceed the collisions, and methods that all reach that limit may still differ on the barrier. Tunnelling, other conformers and a weakly bound molecule's free gliding are left out, so the spread isn't the whole error. These are single steps on an ideal face, and not rates of growth.", "celsius": [150, 250, 350], "pressures_Pa": {"precursor": 10, "inhibitor": 100, "co-reactant": 100}}, "surfaces": {"TiN(100)": {"is": "bare TiN(100)", "work_function_eV": {"r²SCAN+rVV10": 2.79}}, "SiO₂": {"is": "amorphous SiO₂ with 4.1 OH per nm²", "note": "This is one patch of 1.5 nm² of one glass, whose sites differ from each other and from other patches'. It has strained small rings, and hollows about 5 Å deep.", "its_form_here": "These are the values of another form of the surface, 0.02 eV below the prepared one in r²SCAN+rVV10, to which it relaxed once a molecule was taken off.", "slab's_band_edges_from_the_vacuum_eV": {"r²SCAN+rVV10": {"highest_filled": -7.92, "lowest_empty": -1.73}, "HSE06-D3(BJ)": {"highest_filled": -8.86, "lowest_empty": -1.55}}}}, "precursor_on_the_clean_surfaces": {"TiN(100)": {"whole_molecule": {"held_by": "2 bonds between its C and the face's Ti and 3 bonds between its O and the face's Ti", "shortest_distances_Å": {"its C to the face's Ti": 2.13, "its O to the face's Ti": 2.13}, "its_most_stretched_bond": "C–O, by 8%", "bader_charge_of_the_bound_molecule_e": -1.15, "binding_energy_eV": {"r²SCAN+rVV10": -1.53, "rev-vdW-DF2": -1.04, "optB88-vdW": -1.26, "spread": "0.49 eV (32%)"}, "vibrations": "calculated", "desorption": {"log10_prefactor_per_second_at_250_C": 19.3, "log10_rate_constant_per_second": {"r²SCAN+rVV10": [1.7, 5.1, 7.4], "rev-vdW-DF2": [7.6, 9.9, 11.4], "optB88-vdW": [5.0, 7.8, 9.6], "spread": [5.9, 4.8, 4.0]}}}, "fastest_reaction_by_r²SCAN+rVV10_at_250_C": {"equation": "Ru(tmm)(CO)₃ → Ru(tmm)(CO)₂* + CO*", "doubts": ["Some of these results are doubtful; see the notes after them."], "sort": "scission of its Ru–CO bond", "lengths_at_its_top_Å": {"Ru–C, parting": 2.74}, "bader_charge_of_the_gas's_atoms_at_its_end_e": -1.15, "reaction_energy_eV": {"r²SCAN+rVV10": -1.75, "rev-vdW-DF2": -1.32, "optB88-vdW": -1.57, "spread": "0.43 eV (25%)"}, "vibrations": "calculated", "log10_prefactor_per_second_at_250_C": 13.1, "notes_on_the_results": {"doubts": ["By r²SCAN+rVV10 at 250 °C its product mostly falls back, so its rate rests on the assumed further step, and would be higher if that is quicker, as when its parts move apart on the metal or one of them desorbs.", "Its reaction energy is that of a lower form of the product, to which no way was calculated."]}}, "other_reactions": [{"equation": "Ru(tmm)(CO)₃ → RuC₇H₆O₃*, with new covalent bonds", "r²SCAN+rVV10": {"reaction_energy_eV": -1.32}, "notes_on_the_results": {"doubts": ["At 250 °C its product mostly falls back."]}}, {"equation": "Ru(tmm)(CO)₃ → C₇H₅O₃Ru* + H*, by C–H scission, with the H going to the face's N", "r²SCAN+rVV10": {"reaction_energy_eV": 0.11}, "notes_on_the_results": {"doubts": ["At 250 °C its product mostly falls back."]}}]}, "SiO₂": {"cell": "1.45 nm², 101 atoms before the gas, 1×1 k-points and 540 eV", "whole_molecule": {"held_by": "1 hydrogen bond between its O and the face's H", "shortest_distances_Å": {"its O to the face's H": 2.04}, "bader_charge_of_the_bound_molecule_e": 0.04, "binding_energy_eV": {"r²SCAN+rVV10": -0.86, "rev-vdW-DF2": -0.73, "optB88-vdW": -1.06, "HSE06-D3(BJ)": -0.93, "ωB97M-V": -0.89, "spread": "0.33 eV (38%)"}, "vibrations": "calculated", "desorption": {"log10_prefactor_per_second_at_250_C": 17.6, "log10_rate_constant_per_second": {"r²SCAN+rVV10": [8.8, 10.5, 11.6], "rev-vdW-DF2": [10.3, 11.7, 12.7], "optB88-vdW": [6.3, 8.5, 9.9], "HSE06-D3(BJ)": [7.9, 9.8, 11.0], "ωB97M-V": [8.4, 10.2, 11.4], "spread": [4.0, 3.2, 2.8]}}}, "fastest_reaction_by_r²SCAN+rVV10_at_250_C": {"equation": "O–H* + Ru(tmm)(CO)₃ → O–Ru(CO)₃(tmm·H)*", "doubts": ["Some of these results are doubtful; see the notes after them."], "sort": "addition of the face's O–H to its tmm ligand and its Ru", "lengths_at_its_top_Å": {"O–H, parting": 1.51, "H–C, forming": 1.3, "Ru–O, forming": 3.41}, "bader_charge_of_the_gas's_atoms_at_its_end_e": 0.73, "reaction_energy_eV": {"r²SCAN+rVV10": -1.23, "rev-vdW-DF2": -1.05, "optB88-vdW": -1.39, "HSE06-D3(BJ)": -1.19, "ωB97M-V": -1.33, "spread": "0.34 eV (28%)"}, "vibrations": "calculated", "log10_prefactor_per_second_at_250_C": 12.0, "notes_on_the_results": {"doubts": ["By r²SCAN+rVV10 at 250 °C its product mostly falls back, so its rate rests on the assumed further step, and would be higher if that is quicker.", "Its reaction energy is that of a lower form of the product, to which no way was calculated."]}}, "other_reactions": [{"equation": "Ru(tmm)(CO)₃ → Ru(tmm)(CO)₂* + CO", "doubts": ["Some of these results are doubtful; see the notes after them."], "r²SCAN+rVV10": {"reaction_energy_with_the_by_product_in_the_gas_eV": 0.93}, "notes_on_the_results": {"doubts": ["Its saddle is very loose, or another motion's."]}}]}}, "inhibitor_on_the_clean_surfaces": {"TiN(100)": {"whole_molecule": {"held_by": "1 bond between its P and the face's N and 3 bonds between its O and the face's Ti", "shortest_distances_Å": {"its P to the face's N": 1.66, "its O to the face's Ti": 2.11}, "its_most_stretched_bond": "P–O, by 15%", "bader_charge_of_the_bound_molecule_e": -0.02, "binding_energy_eV": {"r²SCAN+rVV10": -1.8, "rev-vdW-DF2": -1.46, "optB88-vdW": -1.58, "spread": "0.34 eV (19%)"}, "vibrations": "calculated", "desorption": {"log10_prefactor_per_second_at_250_C": 20.9, "log10_rate_constant_per_second": {"r²SCAN+rVV10": [0.8, 4.7, 7.3], "rev-vdW-DF2": [4.8, 7.9, 10.0], "optB88-vdW": [3.4, 6.7, 9.0], "spread": [4.0, 3.2, 2.7]}}}, "fastest_reaction_by_r²SCAN+rVV10_at_250_C": {"equation": "BuPO₃H₂ → O₂P(OH)Bu* + H*, by O–H scission, with the H going to the face's N", "doubts": ["Some of these results are doubtful; see the notes after them."], "sort": "scission of its O–H bond at the face's N", "bader_charge_of_the_gas's_atoms_at_its_end_e": -0.43, "reaction_energy_eV": {"r²SCAN+rVV10": -2.67, "rev-vdW-DF2": -2.26, "optB88-vdW": -2.5, "spread": "0.41 eV (15%)"}, "vibrations": "calculated", "notes_on_the_results": {"doubts": ["No barrier was found on the path to its product, so its rate is an upper limit."]}}, "notes_on_the_results": {"doubts": ["The bound molecule's P has become five-fold, by a covalent bond to the face's N. The binding includes that addition, and no barrier to it was searched for."]}}, "SiO₂": {"cell": "1.45 nm², 101 atoms before the gas, 1×1 k-points and 540 eV", "whole_molecule": {"held_by": "2 hydrogen bonds between its O and the face's H and 2 hydrogen bonds between its H and the face's O", "shortest_distances_Å": {"its O to the face's H": 1.61, "its H to the face's O": 1.77}, "bader_charge_of_the_bound_molecule_e": 0.02, "binding_energy_eV": {"r²SCAN+rVV10": -1.62, "rev-vdW-DF2": -1.52, "optB88-vdW": -1.73, "HSE06-D3(BJ)": -1.7, "ωB97M-V": -1.57, "spread": "0.21 eV (13%)"}, "vibrations": "calculated", "desorption": {"log10_prefactor_per_second_at_250_C": 20.7, "log10_rate_constant_per_second": {"r²SCAN+rVV10": [2.3, 5.8, 8.2], "rev-vdW-DF2": [3.5, 6.8, 9.0], "optB88-vdW": [1.0, 4.8, 7.3], "HSE06-D3(BJ)": [1.3, 5.0, 7.5], "ωB97M-V": [2.9, 6.3, 8.6], "spread": [2.5, 2.0, 1.7]}}}, "fastest_reaction_by_r²SCAN+rVV10_at_250_C": {"equation": "OH* + BuPO₃H₂ → O₂P(OH)Bu* + H₂O", "sort": "condensation of its O–H with the face's O–H group", "lengths_at_its_top_Å": {"O–H, parting": 1.57, "Si–O, parting": 2.0, "H–O, forming": 1.0, "Si–O, forming": 1.71}, "reaction_energy_with_the_by_product_in_the_gas_eV": {"r²SCAN+rVV10": -0.85, "rev-vdW-DF2": -0.8, "optB88-vdW": -0.96, "HSE06-D3(BJ)": -0.97, "ωB97M-V": -0.88, "spread": "0.17 eV (20%)"}, "the_same_with_the_product_settled_to_a_lower_form_which_the_rates_do_not_use_eV": {"r²SCAN+rVV10": -1.06, "rev-vdW-DF2": -1.01, "optB88-vdW": -1.19, "HSE06-D3(BJ)": -1.18, "ωB97M-V": -1.04, "spread": "0.18 eV (17%)"}, "desorption_barrier_of_the_by_product_eV": {"r²SCAN+rVV10": 0.46, "rev-vdW-DF2": 0.36, "optB88-vdW": 0.41, "HSE06-D3(BJ)": 0.38, "ωB97M-V": 0.41, "spread": "0.10 eV (22%)"}, "vibrations": "calculated", "log10_prefactor_per_second_at_250_C": 12.1}, "other_reactions": [{"equation": "BuPO₃H₂ → O₂P(OH)Bu* + H*, by O–H scission, opening one of the face's Si–O bonds", "doubts": ["Some of these results are doubtful; see the notes after them."], "r²SCAN+rVV10": {"reaction_energy_eV": -1.45}, "notes_on_the_results": {"doubts": ["At 250 °C its product mostly falls back.", "Its top has no imaginary vibration among the atoms that were moved, so it's very flat, or needs more of the face to move.", "Its reaction energy is that of a lower form of the product, to which no way was calculated."]}}]}}, "inhibitor_layers": {"TiN(100)": {"form": "a layer of PC₄H₁₀O₃ from BuPO₃H₂, held by O–Ti bonds (BuPO₃H₂ → PC₄H₁₀O₃* + ½ H₂)", "doubts": ["Some of these results are doubtful; see the notes after them."], "molecules_in_the_cell": 10, "molecules_per_nm2": 5.6, "height_Å": 8.7, "bonds_to_the_face": {"O–Ti": {"for_each_molecule": 2.0, "mean_Å": 2.04}}, "share_of_the_face_hidden_from_above": 1.0, "widest_opening_from_above_Å": 0.0, "widest_opening_with_one_missing_Å": 1.9, "energy_of_adding_the_first_eV": {"r²SCAN+rVV10": -3.25, "rev-vdW-DF2": -2.82, "optB88-vdW": -3.09, "spread": "0.43 eV (13%)"}, "loss_by_heat": {"equation": "2 PC₄H₁₀O₃* → PC₄H₁₀O₂* + PC₄H₉O₃* + HO*", "doubts": ["An acid's layer on a metal may also decompose by C–H scission, which wasn't searched, and so may go far sooner than this.", "Some of these results are doubtful; see the notes after them."], "reaction_energy_eV": {"r²SCAN+rVV10": 2.65, "rev-vdW-DF2": 2.56, "optB88-vdW": 2.51, "spread": "0.14 eV (5%)"}, "vibrations": "calculated and estimated", "notes_on_the_results": {"doubts": ["By r²SCAN+rVV10 at 250 °C its product mostly falls back, so its rate of crossing is an upper limit on its decomposing by this path.", "In 2 PC₄H₁₀O₃* → PC₄H₁₀O₂* + PC₄H₉O₃* + HO* nothing was followed to the gas. Its products lie where the path ended, which may be far above their lowest places. So the molecule may decompose nearly as fast as it crosses that top."]}}, "loss_by_H₂": {"equation": "C₄H₁₀O₃P* + H₂ → BuPO₃H₂ + H*", "doubts": ["Some of these results are doubtful; see the notes after them."], "note": "In r²SCAN+rVV10 its top is crossed far faster than this, and the rate is set by the escape of what leaves.", "reaction_energy_with_the_by_product_adsorbed_eV": {"r²SCAN+rVV10": 2.33, "rev-vdW-DF2": 2.24, "optB88-vdW": 2.33, "spread": "0.09 eV (4%)"}, "vibrations": "calculated", "notes_on_the_results": {"doubts": ["A stretch of its way has no located saddle, and a higher one may lie there.", "This is of H₂'s binding. No bound state of the whole molecule was found."]}}, "notes_on_the_results": {"doubts": ["The program warned of the cell with 6 molecules (density in vacuum).", "The program warned of the cell with 7 molecules (density in vacuum).", "The program warned of the cell with 8 molecules (density in vacuum).", "The program warned of the cell with 9 molecules (density in vacuum).", "The program warned of the cell with 10 molecules (density in vacuum).", "The program warned of the cell with 11 molecules (density in vacuum).", "The program warned of the layer with a hole (density in vacuum)."]}}, "SiO₂": {"form": "a layer of PC₄H₁₀O₃ from BuPO₃H₂, held by O–Si bonds, in place of some of the face's OH (BuPO₃H₂ + OH* → PC₄H₁₀O₃* + H₂O)", "molecules_in_the_cell": 5, "molecules_per_nm2": 3.4, "height_Å": 6.0, "bonds_to_the_face": {"O–Si": {"for_each_molecule": 1.0, "mean_Å": 1.62}}, "hydrogen_bonds": {"the face's O–H to its O": {"for_each_molecule": 0.2, "mean_Å": 1.59}, "its O–H to the face's O": {"for_each_molecule": 0.2, "mean_Å": 1.89}}, "share_of_the_face_hidden_from_above": 0.88, "widest_opening_from_above_Å": 2.2, "widest_opening_with_one_missing_Å": 2.9, "face's_protons_left_in_the_cell": {"O–H": 1}, "energy_of_adding_the_first_eV": {"r²SCAN+rVV10": -1.03, "rev-vdW-DF2": -1.0, "optB88-vdW": -1.17, "HSE06-D3(BJ)": -1.16, "ωB97M-V": -1.01, "spread": "0.17 eV (17%)"}, "loss_by_heat": {"equation": "C₄H₁₀O₃P* + H* → BuPO₃H₂", "doubts": ["Some of these results are doubtful; see the notes after them."], "note": "In r²SCAN+rVV10 its top is crossed far faster than this, and the rate is set by the escape of what leaves.", "reaction_energy_with_the_by_product_in_the_gas_eV": {"r²SCAN+rVV10": 3.76, "rev-vdW-DF2": 3.46, "optB88-vdW": 3.73, "HSE06-D3(BJ)": 3.72, "ωB97M-V": 3.72, "spread": "0.30 eV (8%)"}, "vibrations": "calculated", "notes_on_the_results": {"doubts": ["The layer is crowded, in that its weakest molecule gains 0.4 eV less than a lone one in r²SCAN+rVV10. Any one molecule's loss can relieve that, so a fast loss may only thin the layer.", "At the end of the path of C₄H₁₀O₃P* + H* → BuPO₃H₂, what should leave has given a proton away, and is still bonded to the face's Si. So that state isn't the equation's products, and no energy is given for those on the surface."]}}, "loss_by_H₂": {"equation": "C₄H₁₀O₃P* + H₂ → BuPO₃H₂ + H*", "doubts": ["Some of these results are doubtful; see the notes after them."], "vibrations": "calculated", "notes_on_the_results": {"doubts": ["The layer is crowded, in that its weakest molecule gains 0.4 eV less than a lone one in r²SCAN+rVV10. Any one molecule's loss can relieve that, so a fast loss may only thin the layer."]}}}}, "precursor_on_a_full_layer": {"TiN(100)": {"cell": "1.78 nm², with 340 atoms in the slab and its layer, 2×2 k-points and a cutoff of 540 eV", "not_searched": ["The clean face's reaction Ru(tmm)(CO)₃ → C₇H₅O₃Ru* + H*, by C–H scission, with the H going to the face's N wasn't searched here.", "The clean face's reaction Ru(tmm)(CO)₃ → RuC₇H₆O₃*, with new covalent bonds wasn't searched here."], "whole_molecule": {"held_by": "no bond or hydrogen bond, going by distances", "shortest_distances_Å": {"its C to an inhibitor's H": 2.79}, "height_of_its_Ru_above_the_undisturbed_layer's_highest_heavy_atom_Å": 3.9, "bader_charge_of_the_bound_molecule_e": -0.01, "binding_energy_eV": {"r²SCAN+rVV10": -0.36, "rev-vdW-DF2": -0.31, "optB88-vdW": -0.47, "spread": "0.16 eV (44%)"}, "vibrations": "estimated", "desorption": {"log10_rate_constant_per_second": {"r²SCAN+rVV10": ["at once", "at once", "at once"], "rev-vdW-DF2": ["at once", "at once", "at once"], "optB88-vdW": ["at once", "at once", "at once"]}}}}, "SiO₂": {"cell": "1.45 nm², with 181 atoms in the slab and its layer, 1×1 k-points and a cutoff of 540 eV", "whole_molecule": {"held_by": "no bond or hydrogen bond, going by distances", "shortest_distances_Å": {"its H to an inhibitor's O": 2.42}, "height_of_its_Ru_above_the_undisturbed_layer's_highest_heavy_atom_Å": -0.8, "bader_charge_of_the_bound_molecule_e": -0.01, "binding_energy_eV": {"r²SCAN+rVV10": -0.77, "rev-vdW-DF2": -0.65, "optB88-vdW": -0.97, "HSE06-D3(BJ)": -0.75, "ωB97M-V": -0.83, "spread": "0.32 eV (42%)"}, "vibrations": "estimated", "desorption": {"log10_prefactor_per_second_at_250_C": 17.6, "log10_rate_constant_per_second": {"r²SCAN+rVV10": [11.0, 12.3, "at once"], "rev-vdW-DF2": [12.4, "at once", "at once"], "optB88-vdW": [8.6, 10.3, 11.5], "HSE06-D3(BJ)": [11.2, 12.5, "at once"], "ωB97M-V": [10.3, 11.7, 12.6], "spread": [3.8, null, null]}}}, "fastest_reaction_by_r²SCAN+rVV10_at_250_C": {"equation": "[C₄H₁₀O₃P]* + Ru(tmm)(CO)₃ → [C₄H₁₀O₃P]Ru(tmm)(CO)₂* + CO, where the inhibitor's group is in square brackets", "doubts": ["Some of these results are doubtful; see the notes after them."], "sort": "an attack at a lone pair of the inhibitor's O", "lengths_at_its_top_Å": {"Ru–C, parting": 2.68, "Ru–O, forming": 2.78}, "reaction_energy_with_the_by_product_in_the_gas_eV": {"r²SCAN+rVV10": 0.86, "rev-vdW-DF2": 1.02, "optB88-vdW": 0.65, "HSE06-D3(BJ)": 0.88, "ωB97M-V": 0.49, "spread": "0.53 eV (62%)"}, "desorption_barrier_of_the_by_product_eV": {"r²SCAN+rVV10": 0.28, "rev-vdW-DF2": 0.23, "optB88-vdW": 0.37, "HSE06-D3(BJ)": 0.29, "ωB97M-V": 0.31, "spread": "0.14 eV (50%)"}, "vibrations": "estimated", "log10_prefactor_per_second_at_250_C": 12.7, "notes_on_the_results": {"doubts": ["Its saddle wasn't followed down to the reactants and the products."]}}}}, "precursor_on_a_layer_with_one_molecule_missing": {"TiN(100)": {"cell": "1.78 nm², with 322 atoms in the slab and its layer, 2×2 k-points and a cutoff of 540 eV", "not_searched": ["The clean face's reaction Ru(tmm)(CO)₃ → C₇H₅O₃Ru* + H*, by C–H scission, with the H going to the face's N wasn't searched here.", "The clean face's reaction Ru(tmm)(CO)₃ → RuC₇H₆O₃*, with new covalent bonds wasn't searched here."], "whole_molecule": {"held_by": "no bond or hydrogen bond, going by distances", "shortest_distances_Å": {"its H to an inhibitor's H": 2.13}, "height_of_its_Ru_above_the_undisturbed_layer's_highest_heavy_atom_Å": 2.1, "bader_charge_of_the_bound_molecule_e": -0.01, "binding_energy_eV": {"r²SCAN+rVV10": -0.54, "rev-vdW-DF2": -0.44, "optB88-vdW": -0.69, "spread": "0.25 eV (46%)"}, "vibrations": "estimated", "desorption": {"log10_rate_constant_per_second": {"r²SCAN+rVV10": [12.5, "at once", "at once"], "rev-vdW-DF2": ["at once", "at once", "at once"], "optB88-vdW": [10.6, 12.0, 12.9]}}}}, "SiO₂": {"cell": "1.45 nm², with 165 atoms in the slab and its layer, 1×1 k-points and a cutoff of 540 eV", "not_searched": ["The products of loss of its CO to the gas didn't keep their bonds as DFT relaxed them."], "whole_molecule": {"held_by": "no bond or hydrogen bond, going by distances", "shortest_distances_Å": {"its O to an inhibitor's H": 2.55}, "height_of_its_Ru_above_the_undisturbed_layer's_highest_heavy_atom_Å": -2.1, "bader_charge_of_the_bound_molecule_e": 0.0, "binding_energy_eV": {"r²SCAN+rVV10": -0.7, "rev-vdW-DF2": -0.6, "optB88-vdW": -0.95, "HSE06-D3(BJ)": -0.71, "ωB97M-V": -0.81, "spread": "0.35 eV (50%)"}, "vibrations": "estimated", "desorption": {"log10_prefactor_per_second_at_250_C": 17.6, "log10_rate_constant_per_second": {"r²SCAN+rVV10": [10.5, 11.9, 12.8], "rev-vdW-DF2": [11.7, 12.9, "at once"], "optB88-vdW": [7.6, 9.5, 10.8], "HSE06-D3(BJ)": [10.4, 11.8, 12.7], "ωB97M-V": [9.2, 10.8, 11.9], "spread": [4.1, 3.4, null]}}}, "fastest_reaction_by_r²SCAN+rVV10_at_250_C": {"equation": "[C₄H₁₀O₃P]* + Ru(tmm)(CO)₃ → [C₄H₁₀O₃P]Ru(tmm)(CO)₂* + CO, where the inhibitor's group is in square brackets", "doubts": ["Some of these results are doubtful; see the notes after them."], "sort": "an attack at a lone pair of the inhibitor's O", "lengths_at_its_top_Å": {"Ru–C, parting": 2.69, "Ru–O, forming": 2.71}, "reaction_energy_with_the_by_product_in_the_gas_eV": {"r²SCAN+rVV10": 0.84, "rev-vdW-DF2": 0.89, "optB88-vdW": 0.55, "HSE06-D3(BJ)": 0.76, "ωB97M-V": 0.49, "spread": "0.40 eV (48%)"}, "desorption_barrier_of_the_by_product_eV": {"r²SCAN+rVV10": 0.23, "rev-vdW-DF2": 0.21, "optB88-vdW": 0.29, "HSE06-D3(BJ)": 0.24, "ωB97M-V": 0.25, "spread": "0.08 eV (35%)"}, "vibrations": "estimated", "log10_prefactor_per_second_at_250_C": 13.1, "notes_on_the_results": {"doubts": ["Its saddle wasn't followed down to the reactants and the products."]}}, "other_reactions": [{"equation": "O–H* + Ru(tmm)(CO)₃ → O–Ru(CO)₃(tmm·H)*", "r²SCAN+rVV10": {"reaction_energy_eV": 0.03}, "notes_on_the_results": {"doubts": ["At 250 °C its product mostly falls back."]}}]}}, "comparison": {"about": "These are calculated steps on ideal slabs, and no forecast of whether or where a film grows, even where the methods agree. A rule that we built on such steps called 22 of 50 published cases of selective deposition rightly (44%), where always saying “no selectivity” gets 25. What follows comes from the same states as the rates above. The precursor's uptake is how often an empty site gains it for at least a second. Where the bound molecule stays that long, every collision is assumed to count, less any that a calculated saddle before that state turns back. Otherwise it's the collisions times the chance of its likeliest reaction that leaves its central atom there. It has a range where a product can fall back or carry that atom off, or where the whole molecule, if it ignored its neighbours, would fill most sites but leaves within a second, as the further step that uses that state up takes a second or no time. Where r²SCAN+rVV10 has a by-product leave within that second, its calculated exit is the further step, and gives no range. By our own criterion the inhibitor stays where a lone molecule takes the layer's form within 100 s at 100 Pa, and then can't return to the gas within a second. A form that loses an H to a metal, or an acidic one to a bare metallic nitride's N or a metal's adsorbed O (whose hop to the metal is assumed), stays instead unless it's over 0.2 eV uphill in free energy, with that H adsorbed or gone as H₂ at 0.1 Pa, and always where we lack the H's energy. The layer is then taken to be complete, unless heat removes one of its molecules, or takes one over the top of a scission on a metal (other than a β hydrogen's), within a second, which may only thin it, and the precursor then has no rate. Nor has it where a form that wouldn't last crosses such a top, or loses one of two fragments other than H, sooner than it returns to the gas. Otherwise, where no form stays the surface is taken to be clean, though a few molecules may still break there, and where only another form does, whose layer wasn't calculated, the precursor has no rate. A layer is full by our own cut-off on what a further molecule gains, and a missing molecule's site is as it was before the inhibitor came. Further bonds, cross-links and reactions of a molecule's leftover ligands are left out, and only a few sorts of loss were searched. A form that has given off a by-product is assumed not to return, though on a hydroxylated oxide it might, by taking a neighbouring OH's proton.", "the_inhibitor's_fate": {"TiN(100)": {"note": "These leave out a possible way of decomposing, which wasn't searched.", "r²SCAN+rVV10": ["stays", "stays", "stays"], "rev-vdW-DF2": ["stays", "stays", "stays"], "optB88-vdW": ["stays", "stays", "stays"]}, "SiO₂": {"r²SCAN+rVV10": ["stays", "stays", "stays"], "rev-vdW-DF2": ["stays", "stays", "stays"], "optB88-vdW": ["stays", "stays", "stays"], "HSE06-D3(BJ)": ["stays", "stays", "stays"], "ωB97M-V": ["stays", "stays", "stays"]}}, "log10_of_the_precursor's_uptake_on_TiN(100)_over_that_on_SiO₂": {"without the inhibitor": {"r²SCAN+rVV10": [7.6, "6.8 to 8.0", "3.2 to 9.5"], "rev-vdW-DF2": ["5.3 to 7.1", "2.6 to 7.3", "0.3 to 8.0"], "optB88-vdW": [4.2, "1.8 to 5.7", "-0.4 to 6.8"], "spread": [3.4, 5.0, 3.6]}}, "at_250_C": {"the inhibitor": "By r²SCAN+rVV10, on TiN(100) the inhibitor stays, and on SiO₂ it stays. On TiN(100) the layer may decompose far sooner than calculated, by a scission that wasn't searched.", "without the inhibitor": "By r²SCAN+rVV10, on TiN(100) the precursor is taken up by reacting (Ru(tmm)(CO)₃ → Ru(tmm)(CO)₂* + CO*), at about 10^3 s⁻¹, or at about 10^4 s⁻¹ if the product of another path (Ru(tmm)(CO)₃ → RuC₇H₆O₃*, with new covalent bonds), which can fall back, is used up at once. On SiO₂ the precursor is taken up by reacting (O–H* + Ru(tmm)(CO)₃ → O–Ru(CO)₃(tmm·H)*), at about 10^-4 s⁻¹. Its calculated uptake is at least tenfold faster on TiN(100) by all 3 methods."}}, "run_times": {"about": "Measured hours of all the calculations that this pair draws on, most of which other records share. A card is a GPU.", "programs": ["dft", "dft", "PET-MAD-S 1.6.0", "dft-python", "simple-dftd3 1.7"], "r²SCAN+rVV10": {"core_hours": 2571.05}, "rev-vdW-DF2": {"core_hours": 260.54}, "optB88-vdW": {"core_hours": 254.29}, "HSE06-D3(BJ)": {"core_hours": 3.78, "card_hours": 0.29}, "ωB97M-V": {"core_hours": 8.09, "card_hours": 0.62}, "searches, and other runs": {"core_hours": 1744.49, "card_hours": 0.31}}}